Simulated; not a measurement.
{"formula": "La2Zn2In3", "space_group": "Cmcm", "property": "Bader charges", "method": {"name": "r²SCAN, with Bader's analysis of the density", "program": "our DFT code", "known_error": "In our tests on over 100 crystals, our DFT code's and VASP's mean charges of an element differed by 0.01 e in the median, and by about 0.3 e at most, in perchlorates, where our DFT code's match a calculation with all the electrons."}, "notes": ["Sites are numbered by element in the order of the structure's list, and are given only where an element's atoms differ by 0.05 e or more.", "A Bader charge is not an oxidation state: in a salt it's usually smaller, and in an alloy it also counts how the atoms share the space.", "Our own script averages the atoms' charges, and gives any maximum of the density on a bond between two like atoms of a non-metal or metalloid to those atoms.", "Electrons between the atoms, as in an electride, count as an atom's unless the density has a maximum there."], "values": {"mean_charges_e": {"La": 1.4, "Zn": -0.28, "In": -0.75}, "charges_of_unlike_sites_e": {"In1": -0.53, "In2": -0.86}, "mean_basin_volumes_Å3": {"La": 25.2, "Zn": 20.2, "In": 29.6}}, "structure": {"cell": {"a": 4.731, "b": 20.42, "c": 7.435}, "sites": [["La", "4c", 0, 0.048, 0.25], ["La", "4c", 0, 0.836, 0.25], ["Zn", "8f", 0, 0.3151, 0.5703], ["In", "4c", 0, 0.2218, 0.25], ["In", "8f", 0, 0.4356, 0.0641]], "relaxed_in": "r²SCAN", "starting_structure": "a calculated one from the Alexandria database"}, "ground_state": {"method": "r²SCAN", "program": "our DFT code", "energy_above_hull_meV_per_atom": 44, "magnetic_order": "none"}, "run_times": {"this_property": ["Our DFT code, r²SCAN single point with Bader charges (14 atoms, 288 k-points): 23 s on 16 vCPUs (AMD EPYC)."]}}